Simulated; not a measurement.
{"material": "amorphous Si₅₁B₃₁Al₁₈ oxide", "nominal_atomic_percent": {"Al": 6.53, "B": 11.25, "O": 63.7, "Si": 18.51}, "how_its_cells_were_made": "The learned potential PET-MAD-S 1.6 cooled 6 melts of about 101 atoms (starting temperature 4300 to 4500 K) at 120 K/ps, with its pressure corrected to DFT's, to 45% of their starting temperature, and then to 300 K in a few ps. VASP, in r²SCAN+rVV10 without spin, then relaxed each glass's atoms and volume at 0 K. Springs kept the hot anions from pairing. So fast a quench leaves more disorder than a real glass has, and the composition may really crystallise or unmix.", "cell": "Number 5 of 6. One cell's values scatter about the glass's.", "atoms_in_the_cell": {"Al": 7, "B": 11, "O": 65, "Si": 19}, "structure": {"method": "A learned potential's quench, last relaxed in r²SCAN+rVV10 by our DFT code.", "cubic_cell_side_angstrom": 11.286, "positions_angstrom": {"Al": [[0.84, 3.77, 2.1], [11.11, 6.18, 9.56], [1.71, 9.38, 2.24], [9.77, 8.98, 3.25], [2.89, 4.14, 5.57], [4.03, 8.64, 4.33], [8.61, 4.36, 5.23]], "B": [[0.18, 10.92, 1.91], [6.14, 7.54, 5.17], [0.1, 0.09, 9.29], [0.63, 7.93, 7.68], [6.97, 7.15, 7.41], [1.69, 4.0, 10.88], [11.23, 4.47, 5.28], [6.9, 2.38, 2.63], [3.44, 11.26, 2.82], [10.94, 5.24, 0.42], [2.68, 10.81, 9.33]], "O": [[10.52, 0.78, 8.46], [7.79, 7.69, 8.4], [9.52, 1.75, 10.64], [5.73, 8.53, 4.33], [7.01, 7.76, 6.19], [0.08, 7.05, 6.78], [0.74, 5.1, 10.79], [6.12, 6.85, 10.23], [8.55, 5.1, 6.79], [10.51, 5.58, 4.91], [5.59, 6.28, 5.05], [1.65, 3.23, 0.66], [7.1, 3.46, 1.81], [3.8, 4.5, 4.18], [8.03, 5.04, 3.75], [1.19, 9.08, 7.2], [4.22, 2.31, 11.14], [0.7, 1.15, 5.27], [1.18, 7.25, 4.34], [9.64, 1.02, 4.21], [9.66, 7.8, 2.0], [4.1, 0.32, 1.7], [5.99, 2.43, 3.67], [5.68, 5.55, 2.53], [5.9, 0.4, 11.05], [8.51, 10.12, 3.22], [8.37, 8.0, 10.97], [10.04, 8.21, 4.76], [2.68, 11.03, 6.16], [6.61, 9.53, 9.86], [1.69, 5.18, 2.68], [10.87, 10.81, 10.44], [0.05, 9.87, 2.87], [7.7, 1.28, 2.46], [1.77, 7.74, 1.83], [8.88, 2.83, 8.22], [0.4, 2.53, 3.17], [7.93, 5.89, 1.23], [2.56, 3.94, 9.84], [10.42, 0.4, 1.55], [3.48, 8.64, 5.97], [7.66, 4.85, 9.32], [4.01, 4.2, 6.91], [5.11, 4.41, 9.68], [3.58, 6.99, 3.51], [10.37, 3.36, 5.23], [7.75, 2.9, 5.52], [3.31, 9.98, 8.43], [2.96, 2.29, 5.94], [1.22, 4.44, 5.62], [10.66, 4.55, 1.48], [5.46, 1.86, 6.31], [3.33, 11.17, 10.48], [7.81, 0.55, 9.09], [10.25, 5.0, 8.75], [7.15, 0.42, 4.88], [0.59, 7.59, 8.99], [10.21, 6.31, 11.2], [2.96, 0.85, 3.75], [1.44, 10.89, 1.39], [4.11, 2.18, 8.55], [8.36, 10.81, 0.13], [1.43, 0.02, 9.01], [3.23, 9.84, 3.16], [6.05, 6.18, 7.75]], "Si": [[4.03, 3.22, 9.82], [10.88, 1.97, 4.42], [6.58, 1.93, 5.13], [8.25, 0.32, 3.68], [7.15, 10.98, 10.33], [9.77, 0.32, 0.08], [7.19, 8.03, 9.87], [11.07, 7.11, 5.19], [4.26, 2.63, 7.01], [8.83, 4.47, 8.24], [1.97, 6.68, 3.03], [2.69, 9.62, 6.96], [4.73, 5.73, 3.81], [8.95, 7.04, 0.82], [7.22, 4.98, 2.38], [4.36, 0.71, 0.12], [2.29, 0.95, 5.23], [9.15, 1.51, 9.04], [6.19, 5.53, 9.25]]}}, "density": {"method": "The volume that VASP's r²SCAN+rVV10 gave after the learned potential's quench.", "known_error": "It was 4% from the measured density (root mean square) in 45 oxide glasses and dense films.", "g_per_cm3": 2.17}, "thermal_conductivity": {"method": "Calculated by the harmonic theory of Allen and Feldman, in r²SCAN+rVV10 without spin, by our plane-wave PAW DFT code. That relaxed the cell's atoms again at its volume, to 0.003 eV/Å, and found its force constants by perturbation theory, at 500 eV and Γ. They were interpolated to 4×4×4 wavevectors, with the long-ranged forces of the Born charges. A mode's diffusivity sums its couplings to the others by the heat flux, and we gave that sum's delta function a Gaussian's standard deviation of 1.6 meV, which is four spacings of the lower half of the modes. The modes have Bose–Einstein statistics, and the structure is frozen at every temperature. Anharmonicity, the long free paths of sound waves, any electrons' heat and a film's interfaces are left out.", "known_error": "It usually reads low, and it failed its check on films. For about 55 bulk oxide glasses at room temperature, it gave a median 0.8 of the measured value, and 0.65 to 1.1 for eight in ten. About a quarter of those were measured as diffusivities, which we multiplied by our own heat capacities. For 19 oxide and nitride films the median was 0.8 too, but that range was 0.5 to 1.6, and it predicted the changes between one laboratory's films no better than assuming none. In–Zn and In–Ga–Zn oxides read 0.45 to 0.75, and no oxide of Hf or Zr could be checked. Other temperatures are nearly unchecked, and the cold values can be much lower still, as Si₃N₄'s was at 100 K.", "at_300_k_w_per_m_k": 0.765, "along_x_y_and_z_at_300_k_w_per_m_k": [0.839, 0.799, 0.656], "by_temperature_w_per_m_k": {"100 K": 0.386, "150 K": 0.53, "200 K": 0.632, "250 K": 0.707, "300 K": 0.765, "400 K": 0.845, "500 K": 0.896, "600 K": 0.931}}, "dielectric_response": {"method": "Perturbation theory in r²SCAN+rVV10 by our DFT code, on a shifted 2×2×2 mesh, with the ions' part from the harmonic modes at Γ. One soft mode can dominate that part in a cell.", "known_error": "These weren't themselves checked against measurements. In 356 oxide cells both constants were a median 2% above those of a method in VASP, whose static constant erred by about 25% against measured oxides. That one was 1.6 to 1.8 times too high for five of nine films with much La or Zr, and only 0.4 to 0.6 of the four highest measured constants, those of Nb₂O₅, SrTa₂O₆, LaLuO₃ and a bismuth borate.", "electronic_dielectric_constant": 2.18, "static_dielectric_constant": 4.03, "mean_born_charges_e": {"Al": 2.61, "B": 2.13, "O": -1.57, "Si": 3.17}}, "run_times": ["r²SCAN+rVV10 relaxation, perturbation theory with a field and Allen–Feldman sums in our DFT code (102 atoms): 453 s on 16 vCPUs (AMD EPYC)."]}